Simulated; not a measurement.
{"formula": "NaAs2S3", "space_group": "Cm", "property": "spin–orbit splittings at the band edges", "method": {"name": "r²SCAN with spin–orbit coupling", "program": "dft", "known_error": "In our tests on 11 semiconductors with no atom heavier than tellurium, r²SCAN's split-off energies were typically 5% under the measured ones (in Carrier and Wei, arXiv:cond-mat/0403409), while its gaps are usually too narrow, and its spin splittings have had only one test against measurement (Sakano et al., arXiv:1205.3005)."}, "notes": ["The bands, and so the gap, were made self-consistent with spin–orbit coupling, with no atom moved.", "Coordinates of k are in the reciprocal axes of the conventional cell.", "The remaining notes are on the crystal's structure and ground state.", "The gap in r²SCAN+rVV10 is typically 20 to 30% too narrow, by our tests."], "caution": "The crystal's structure or ground state is in some doubt; see the notes after the results.", "structure": {"cell": {"a": 6.997, "b": 12.386, "c": 7.333, "beta": 91.74}, "sites": [["Na", "4b", 0, 0.157, 0], ["As", "2a", 0.213, 0, 0.5179], ["As", "2a", 0.5535, 0, 0.9271], ["As", "4b", 0.2041, 0.3994, 0.4231], ["S", "2a", 0.1312, 0, 0.231], ["S", "2a", 0.8271, 0, 0.7789], ["S", "4b", 0.1241, 0.3579, 0.1202], ["S", "4b", 0.4267, 0.1393, 0.5566]], "relaxed_in": "r²SCAN+rVV10", "starting_structure": "a calculated one from the Alexandria database"}, "values": {"r²SCAN_gap_without_the_coupling_eV": 1.94, "r²SCAN_gap_with_the_coupling_eV": 1.94, "valence_top_at": "near k = (0.21, 0, −0.15)", "conduction_bottom_at": "near k = (0.47, 0.5, 0)", "valence_spin_splitting_meV": 1, "conduction_spin_splitting_meV": 5, "conduction_spin_splitting_coefficient_α_eV_Å": 0.15}, "ground_state": {"method": "r²SCAN+rVV10", "program": "dft", "energy_above_hull_meV_per_atom": 110, "magnetic_order": "none"}, "notes_on_the_results": {"notes": ["Without the coupling, neither edge is a threefold level that lies clear of the other bands, so no split-off energy is given.", "Spins at the valence edge: the band's two branches lie within 1 meV of each other. The edge is a valley away from the k-points at which time reversal makes them meet, so it has no linear coefficient.", "Spins at the conduction edge: the band's two branches lie 5.1 meV apart. The edge lies 0.025 Å⁻¹ from the zone-boundary point k = (0.5, 0.5, 0), where time reversal makes them meet, and 1.6 meV lower than the band there. Near that point they part by 2αk, with a linear coefficient α of 0.15 eV Å roughly along [1 0 −1] and next to nothing across it. The spins keep mostly to one axis, roughly along [3 −2 −1]. Their component along it makes up 97% of their squared length, with each direction of k weighted by its splitting squared. The points that are equivalent to it, or nearly, have other axes, and over them all the share is 58%. Rashba's pattern makes up 39% of the spins' squared length, with the same weights.", "The remaining notes are on the crystal's structure and ground state.", "The crystal's relaxation moved far from the starting structure."]}, "run_times": {"this_property": ["r²SCAN single point, 2 runs (12 atoms): 11 s (36 k-points) and 39 s (135 k-points) on 4 vCPUs (Intel Xeon).", "r²SCAN single point with band energies, 2 runs (12 atoms, 36 k-points): 12 s (bands at 59 k-points) and 16 s (bands at 78 k-points) on 16 vCPUs (Intel Xeon).", "r²SCAN single point with band energies (12 atoms, 36 k-points, bands at 34 k-points): 20 s on 4 vCPUs (Intel Xeon).", "r²SCAN+SOC single point with band energies (12 atoms, 36 k-points, with a search for the band edges over many further k-points): 90 s on 16 vCPUs (Intel Xeon).", "Together these used 36 vCPU-minutes."]}}